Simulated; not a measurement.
{"formula": "PbF2", "space_group": "Fm-3m", "property": "the elastic constants, and the bulk, shear and Young's moduli, in HSE06", "method": {"name": "small strains in HSE06, starting from the crystal as relaxed in HSE06", "program": "dft", "run_in": "HSE06", "as_run": ["The DFT code strained the relaxed crystal in HSE06. Its stresses are corrected for a coarse k-mesh by runs of r²SCAN."], "in_general": "The crystal is relaxed in HSE06, with D3 dispersion if its ground state is in HSE06+D3 or has layers, chains or molecules, and strained slightly along each independent direction, in its magnetic order. Each cell's atoms are relaxed on a coarse k-mesh, and r²SCAN's change of stress on a fine one corrects for that, except in magnetic, correlated or nearly gapless insulators. The moduli are Hill's means at 0 K. The DFT code relaxes the crystal and each strained cell's atoms, and gives the stresses. Our own scripts combine them and fit the constants."}, "notes": ["The DFT code strained the relaxed crystal in HSE06. Its stresses are corrected for a coarse k-mesh by runs of r²SCAN."], "values": {"bulk_modulus_in_HSE06_in_GPa": 71, "shear_modulus_in_HSE06_in_GPa": 25, "Young's_modulus_in_HSE06_in_GPa": 67}, "structure": {"cell": {"a": 5.952}, "sites": [["Pb", "4a", 0, 0, 0], ["F", "8c", 0.25, 0.25, 0.25]], "relaxed_in": "HSE06", "starting_structure": "a measured one from the Crystallography Open Database"}, "notes_on_the_results": {"notes": ["Elastic constants in GPa (atoms relaxed under strains of about 1%): C₁₁ = 110, C₁₂ = 52.3, C₄₄ = 22.7.", "A polycrystal, by Hill's mean: bulk modulus 71.4 GPa, shear modulus 24.9 GPa, Young's modulus 66.9 GPa, Poisson's ratio 0.34.", "Held at the hybrid's lattice and not its own, and with its atoms relaxed, r²SCAN gives a bulk modulus of 71.6 GPa and a shear modulus of 24.4 GPa."]}, "run_times": {"this_calculation": ["r²SCAN relaxation in a fixed cell for the elastic constants, 3 runs (3 atoms, 7×7×7 k-mesh): from 2 s (1 step) to 7 s (3 steps) on 4 vCPUs (Intel Xeon), summing to 16 s.", "HSE06 relaxation in a fixed cell for the elastic constants, 2 runs (3 atoms, 4×4×4 k-mesh): 13 s (2 steps) and 17 s (3 steps) on 16 vCPUs (Intel Xeon).", "r²SCAN single point for the elastic constants, 4 runs (3 atoms): from 1 s (4×4×4 k-mesh) to 2 s (7×7×7 k-mesh) on 4 vCPUs (Intel Xeon), summing to 7 s.", "Together these used 9.5 vCPU-minutes."]}}